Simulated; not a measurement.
{"formula": "FeNi", "space_group": "P4/mmm", "property": "relaxed structure and formation energy", "method": {"name": "r²SCAN", "program": "dft", "known_error": "On magnetic metals in our tests, it missed measured formation enthalpies by 0.08 eV per atom and volumes by 2% on average."}, "notes": ["A learned potential took the relaxation's first steps, and DFT finished it. No distortion of lower symmetry was looked for, except any that an order of spins or orbitals brings, so the crystal may be unstable against one.", "The hull is built from a list of measured and predicted phases of these elements, in the same method. Most of those were relaxed by a learned potential and then loosely by DFT, which in a few left the potential's cell as it was.", "In our tests the cohesive energies of 22 transition metals missed by 0.4 eV per atom on average, and a compound carries its elements' errors in proportion.", "The states at the Fermi level are averaged over about 0.1 eV.", "The formation energy is relative to ferromagnetic bcc Fe and ferromagnetic fcc Ni.", "r²SCAN puts the magnetic metals Cr, Fe and Co too low in energy beside many of their compounds, so one that has been made can seem unstable, most of all where that element is among its competing phases. In our tests, the formation energies of CoSb, Co₂P, Zr₂Co, HfCo₂, FeGe, FeSi and Cr₃Si lay about 0.1 to 0.2 eV per atom above measured ones, but those of Pt's alloys with Cr or Fe (CrPt₃, FePt, FePt₃ and Fe₃Pt) lay about as far below.", "r²SCAN can give a metal moments that are too large, or that the real one lacks, and can choose the wrong order."], "structure": {"cell": {"a": 2.513, "c": 3.533}, "sites": [["Fe", "1a", 0, 0, 0], ["Ni", "1d", 0.5, 0.5, 0.5]], "relaxed_in": "r²SCAN", "before_relaxation": {"source": "a measured one from the Crystallography Open Database", "space_group": "P4/mmm", "cell": {"a": 2.533, "c": 3.582}, "sites": [["Fe", "1a", 0, 0, 0], ["Ni", "1d", 0.5, 0.5, 0.5]]}}, "values": {"formation_energy_eV_per_atom": -0.105, "energy_above_hull_meV_per_atom": 0, "cohesive_energy_eV_per_atom": 4.76, "band_gap_eV": 0.0, "states_at_fermi_level_per_eV_per_atom": 0.61, "unenhanced_sommerfeld_coefficient_mJ_per_K2_per_mol_of_atoms": 1.43, "density_g_per_cm3": 8.52, "volume_Å3_per_atom": 11.16, "magnetic_order": "ferromagnetic", "kind_of_order_is_decided_in_this_method": true, "net_moment_μB_per_formula_unit": 3.53, "dimensions_of_bonding": 3, "is_polar": false, "nearest_neighbours_Å": {"Fe–Ni": 2.51}, "neighbours": {"Fe": "8 Ni at 2.51 Å and 4 Fe at 2.51 Å [cuboctahedron]", "Ni": "8 Fe at 2.51 Å and 4 Ni at 2.51 Å [cuboctahedron]"}, "lowest_mixture_of_other_formulas": [{"formula": "FeNi3", "space_group": "Pm-3m", "share_of_atoms": 0.609, "formation_energy_eV_per_atom": -0.13, "structure_is_from": "the Materials Project"}, {"formula": "Fe8Ni", "space_group": "I4/mmm", "share_of_atoms": 0.391, "formation_energy_eV_per_atom": -0.044, "structure_is_from": "Alexandria"}], "energy_above_that_mixture_meV_per_atom": -8}, "measured": ["Measured at an unlisted temperature: a = 2.533 Å and c = 3.582 Å (Clarke and Scott, American Mineralogist 65, 624, 1980; COD 9010017). The relaxed volume is 2.9% smaller.", "The measured magnetic order is ferromagnetic (quoted by Giannopoulos et al., Scientific Reports, 2018).", "The measured direction of the moments is along c (quoted by Goto et al., Scientific Reports, 2017).", "The measured temperature of disordering is about 590 K, on a single crystal (quoted by Tian et al., Scientific Reports, 2019).", "A real order can be non-collinear, or repeat over a longer distance than any of the few arrangements that are calculated.", "Measured on FeNi (tetrataenite, P4/mmm): density 8.28 g/cm³.", "Measured on FeNi (tetrataenite, P4/mmm): density 8.275 g/cm³ (calculated from cell).", "Measured on Fe0.5Ni0.5 (alloy, Fm-3m): saturation moment per atom 1.69 μB (experimental value quoted from Swartzendruber et al.).", "Measured on Fe0.5Ni0.5 (alloy, Fm-3m): saturation moment per atom 1.65 μB (magnetisation).", "Measured on FeNi (alloy, Fm-3m): saturation moment per atom 1.64 μB (magnetic induction).", "Measured: volume 11.49 Å³/atom (diffraction)."], "notes_on_the_results": {"notes": ["Learned potentials relaxed some other structures of this formula and put them higher, and DFT didn't calculate them. The nearest is in space group R-3m, and is estimated to lie about 100 meV per atom higher.", "The relaxed crystal is itself among the listed phases, one from the Materials Project, and the Materials Project or the COD lists a sample in its space group."]}, "run_times": {"relaxation_and_ground_state": ["r²SCAN single point, 18 runs: from 2 s (2 atoms, 392 k-points, spin-polarised) to 33 s (8 atoms, 968 k-points, spin-polarised) on 4 vCPUs (AMD EPYC), summing to 5.3 min.", "r²SCAN single point, 3 runs (8 atoms, spin-polarised, light settings): from 7 s (896 k-points) to 19 s (1,024 k-points) on 16 vCPUs (AMD EPYC), summing to 35 s.", "r²SCAN relaxation, 2 runs (spin-polarised, 7 steps): 34 s (4 atoms, 784 k-points) and 54 s (2 atoms, 3,920 k-points) on 4 vCPUs (AMD EPYC).", "r²SCAN relaxation, 4 runs (spin-polarised): from 28 s (8 atoms, 484 k-points, 6 steps) to 63 s (2 atoms, 8,788 k-points, 7 steps) on 16 vCPUs, summing to 3.1 min.", "r²SCAN relaxation, with its SCF unconverged (4 atoms, 864 k-points, spin-polarised, 3 steps): 86 s on 4 vCPUs (AMD EPYC).", "r²SCAN relaxation, unconverged (4 atoms, 864 k-points, spin-polarised, 40 steps): 6.1 min on 16 vCPUs (AMD EPYC).", "r²SCAN single point with band energies (2 atoms, 8,788 k-points, bands at 748 k-points, spin-polarised): 23 s on 4 vCPUs (AMD EPYC).", "Together these used 3.2 vCPU-hours."]}}